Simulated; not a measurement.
{"formula": "YCuC", "space_group": "C2/m", "property": "Bader charges", "method": {"name": "r²SCAN, with Bader's analysis of the density", "program": "our DFT code", "known_error": "In our tests on over 100 crystals, our DFT code's and VASP's mean charges of an element differed by 0.01 e in the median, and by about 0.3 e at most, in perchlorates, where our DFT code's match a calculation with all the electrons."}, "notes": ["A Bader charge is not an oxidation state: in a salt it's usually smaller, and in an alloy it also counts how the atoms share the space.", "Our own script averages the atoms' charges, and gives any maximum of the density on a bond between two like atoms of a non-metal or metalloid to those atoms.", "Electrons between the atoms, as in an electride, count as an atom's unless the density has a maximum there."], "values": {"mean_charges_e": {"Y": 1.75, "Cu": -0.57, "C": -1.17}, "mean_basin_volumes_Å3": {"Y": 14.5, "Cu": 17.7, "C": 13.7}}, "structure": {"cell": {"a": 8.03, "b": 3.683, "c": 6.396, "beta": 104.09}, "sites": [["Y", "4i", 0.1113, 0, 0.2974], ["Cu", "4i", 0.3591, 0, 0.06], ["C", "4i", 0.4188, 0, 0.4356]], "relaxed_in": "r²SCAN", "starting_structure": "a calculated one from the Alexandria database"}, "ground_state": {"method": "r²SCAN", "program": "our DFT code", "energy_above_hull_meV_per_atom": 72, "magnetic_order": "none"}, "run_times": {"this_property": ["Our DFT code, r²SCAN single point with Bader charges (6 atoms, 960 k-points): 24 s on 4 vCPUs (AMD EPYC)."]}}